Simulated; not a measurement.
{"formula": "BaSn3O4", "space_group": "P-62c", "property": "surface energy and band edges", "of": {"face": "(1 0 -1 0)", "terminations": ["Sn, with 2 O at 1.08 Å beneath it as cut", "Sn, with BaO at 0.99 Å beneath it as cut"]}, "method": {"name": "r²SCAN on a slab, with HSE06 for the band edges that are marked so", "program": "dft", "known_error": "In our tests on ten faces, ionisation energies were on average 0.4 eV off in HSE06 and 0.8 in r²SCAN, and up to 1.1 and 1.7 too low (MgO), and seven faces' affinities 0.3 and 0.4 eV off on average, and up to 0.9 and 1.2; the surface energy is untested."}, "notes": ["The cut parts a slightly buckled plane of atoms, and a face that ends in the whole plane can have very different values.", "The cut breaks 4.3 Ba–O (2.84 Å) and 2.1 Sn–O (2.14 Å) bonds per nm², for the two new faces together.", "The slab's two sides differ, so its energy and stress are their means, and any pair of numbers is in the order of the terminations.", "The slab is bare and stoichiometric. A learned potential (PET-OMat) chose its cut and starting positions, from which r²SCAN relaxed it, with its middle held. A reconstruction may have been missed.", "The values leave out spin–orbit coupling.", "The remaining notes are on the crystal's structure and ground state.", "The gap in r²SCAN is typically 20 to 30% too narrow, by our tests."], "values": {"mean_surface_energy_J_per_m2": 0.39, "ionisation_energy_eV": [5.15, 4.56], "electron_affinity_eV": [2.97, 2.38], "ionisation_energy_hse06_eV": [5.35, 4.81], "electron_affinity_hse06_eV": [2.79, 2.24], "mean_tensile_surface_stress_averaged_over_directions_N_per_m": 0.1, "outer_atoms_move_out_from_slab_middle_A": [{"Sn": -0.48}, {"Sn": -0.01}]}, "structure": {"cell": {"a": 7.706, "c": 6.069}, "sites": [["Ba", "2c", "1/3", "2/3", 0.25], ["Sn", "6h", 0.3464, 0.162, 0.25], ["O", "2d", "2/3", "1/3", 0.25], ["O", "6g", 0.3832, 0, 0]], "relaxed_in": "r²SCAN", "starting_structure": "a calculated one, made by putting other elements into a structure from the Materials Project or the Crystallography Open Database and relaxing it with the learned potential PET-OMat", "slab": {"atoms": 48, "thickness_A": 20.0, "surface_cell": {"a": 6.07, "b": 7.71, "gamma": 90.0}}}, "ground_state": {"method": "r²SCAN", "program": "dft", "energy_above_hull_meV_per_atom": 33, "magnetic_order": "none"}, "run_times": {"this_property": ["The learned potential PET-OMat, first guess at the structure, which DFT may not use (16 atoms): 9 s on 4 vCPUs (Intel Xeon).", "The learned potential PET-OMat, screening and relaxations of candidate slabs, 3 runs (at most 128 atoms): from 1.7 min (1 face) to 4.4 min (12 faces) on 16 vCPUs, summing to 8.8 min.", "r²SCAN single point, 13 runs: from 12 s (16 atoms, 56 k-points) to 9.4 min (80 atoms, 4 k-points, cell with vacuum) on 4 vCPUs, summing to 32 min.", "r²SCAN single point, 8 runs (cell with vacuum): from 27 s (48 atoms, 8 k-points) to 1.7 min (112 atoms, 4 k-points) on 16 vCPUs (AMD EPYC), summing to 7.5 min.", "r²SCAN relaxation in a fixed cell, 3 runs (cell with vacuum): from 87 s (48 atoms, 9 k-points, 6 steps) to 6.8 min (80 atoms, 3 k-points, 8 steps) on 4 vCPUs (Intel Xeon), summing to 10 min.", "r²SCAN relaxation in a fixed cell, 6 runs (cell with vacuum): from 41 s (48 atoms, 6 k-points, 8 steps) to 2.9 min (112 atoms, 3 k-points, 6 steps) on 16 vCPUs (AMD EPYC), summing to 9.8 min.", "r²SCAN relaxation in a fixed cell (80 atoms, 3 k-points, cell with vacuum, 7 steps): 6 s on one H100 GPU.", "r²SCAN single point with band energies, 2 runs: 5 s (16 atoms, 36 k-points, bands at 1 k-point) and 4.5 min (48 atoms, 12 k-points, bands at 16 k-points, cell with vacuum) on 4 vCPUs.", "r²SCAN single point with band energies, 2 runs (112 atoms, 4 k-points, bands at 10 k-points, cell with vacuum): 3.3 to 3.6 min each on 16 vCPUs (AMD EPYC).", "HSE06 single point (16 atoms, 36 k-points): 22 s on 16 vCPUs (AMD EPYC).", "HSE06 single point (32 atoms, 4 k-points, cell with vacuum): 9.5 min on 16 vCPUs (AMD EPYC).", "r²SCAN single point with band energies, 2 runs (80 atoms, 8 k-points, bands at 14 k-points, cell with vacuum): 1.7 to 2.6 min each on 16 vCPUs (AMD EPYC).", "r²SCAN single point, 2 runs (48 atoms, 2 k-points, cell with vacuum): 30 to 36 s each on 4 vCPUs (AMD EPYC).", "HSE06 single point, 4 runs (2 k-points, cell with vacuum): from 39 s (48 atoms) to 2.6 min (80 atoms) on 16 vCPUs (AMD EPYC), summing to 6.2 min.", "Together these used 17 vCPU-hours and 6 s of an H100.", "These runs were for 5 cuts of its faces together."]}}